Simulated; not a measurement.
{"formula": "C19H18ClNO", "space_group": "P-1", "property": "Bader charges", "method": {"name": "r²SCAN+rVV10, with Bader's analysis of the density", "program": "our DFT code", "known_error": "In our tests on over 100 crystals, our DFT code's and VASP's mean charges of an element differed by 0.01 e in the median, and by about 0.3 e at most, in perchlorates, where our DFT code's match a calculation with all the electrons."}, "notes": ["Sites are numbered by element in the order of the structure's list, and are given only where an element's atoms differ by 0.05 e or more.", "A Bader charge is not an oxidation state: in a salt it's usually smaller, and in an alloy it also counts how the atoms share the space.", "Our own script averages the atoms' charges, and gives any maximum of the density on a bond between two like atoms of a non-metal or metalloid to those atoms.", "The remaining notes are on the crystal's structure and ground state.", "In a crystal of molecules, the gap in r²SCAN+rVV10 was typically 35 to 45% narrower than by G₀W₀ in our tests."], "values": {"mean_charges_e": {"C": 0.05, "H": 0.13, "O": -1.18, "N": -1.37, "Cl": -0.77}, "charges_of_unlike_sites_e": {"C1": -0.05, "C2": -0.04, "C3": 0.48, "C4": -0.02, "C5": 0.01, "C6": -0.04, "C7": 0.02, "C8": -0.06, "C9": 0.0, "C10": -0.05, "C11": 0.47, "C12": 0.59, "C13": -0.05, "C14": -0.02, "C15": -0.06, "C16": -0.03, "C17": -0.03, "C18": -0.05, "C19": -0.04, "H1": 0.03, "H2": 0.04, "H3": 0.16, "H4": 0.05, "H5": 0.05, "H6": 0.04, "H7": 0.13, "H8": 0.05, "H9": 0.05, "H10": 0.04, "H11": 0.52, "H12": 0.12, "H13": 0.06, "H14": 0.15, "H15": 0.05, "H16": 0.07, "H17": 0.06, "H18": 0.6}, "mean_basin_volumes_Å3": {"C": 10.5, "H": 5.7, "O": 16.0, "N": 13.2, "Cl": 32.7}}, "structure": {"cell": {"a": 6.228, "b": 8.4, "c": 15.068, "alpha": 102.25, "beta": 92.35, "gamma": 106.51}, "sites": [["C", "2i", 0.0159, 0.2901, 0.3453], ["C", "2i", 0.0151, 0.6969, 0.563], ["C", "2i", 0.0403, 0.8028, 0.1138], ["C", "2i", 0.1122, 0.1068, 0.1605], ["C", "2i", 0.0997, 0.9144, 0.8835], ["C", "2i", 0.158, 0.307, 0.4995], ["C", "2i", 0.1818, 0.9615, 0.1573], ["C", "2i", 0.205, 0.6865, 0.3047], ["C", "2i", 0.2141, 0.4309, 0.1853], ["C", "2i", 0.2243, 0.2858, 0.3158], ["C", "2i", 0.2352, 0.0757, 0.9261], ["C", "2i", 0.2654, 0.2797, 0.216], ["C", "2i", 0.3072, 0.8451, 0.3632], ["C", "2i", 0.33, 0.6022, 0.2478], ["C", "2i", 0.3363, 0.1597, 0.6914], ["C", "2i", 0.3639, 0.3002, 0.47], ["C", "2i", 0.3973, 0.2909, 0.3787], ["C", "2i", 0.4394, 0.3186, 0.7499], ["C", "2i", 0.4625, 0.0783, 0.6344], ["H", "2i", 0.0332, 0.4127, 0.1806], ["H", "2i", 0.025, 0.6264, 0.3021], ["H", "2i", 0.0811, 0.6847, 0.1085], ["H", "2i", 0.1217, 0.7146, 0.7029], ["H", "2i", 0.1343, 0.3183, 0.5711], ["H", "2i", 0.1734, 0.6865, 0.5392], ["H", "2i", 0.1627, 0.8079, 0.8865], ["H", "2i", 0.1568, 0.0987, 0.69], ["H", "2i", 0.2083, 0.9098, 0.4069], ["H", "2i", 0.2636, 0.4285, 0.1161], ["H", "2i", 0.269, 0.3338, 0.954], ["H", "2i", 0.3448, 0.9724, 0.1903], ["H", "2i", 0.3417, 0.3828, 0.7943], ["H", "2i", 0.4025, 0.1041, 0.9604], ["H", "2i", 0.3817, 0.9558, 0.5883], ["H", "2i", 0.4415, 0.7101, 0.6447], ["H", "2i", 0.4996, 0.306, 0.5192], ["H", "2i", 0.4647, 0.6842, 0.8498], ["O", "2i", 0.4927, 0.2858, 0.2081], ["N", "2i", 0.1635, 0.2117, 0.9259], ["Cl", "2i", 0.3165, 0.6111, 0.9618]], "relaxed_in": "r²SCAN+rVV10", "starting_structure": "a measured one from the Crystallography Open Database"}, "ground_state": {"method": "r²SCAN+rVV10", "program": "our DFT code", "energy_above_hull_meV_per_atom": 174, "magnetic_order": "none"}, "run_times": {"this_property": ["Our DFT code, r²SCAN+rVV10 single point with Bader charges (80 atoms, 72 k-points): 48 s on 16 vCPUs (AMD EPYC)."]}}